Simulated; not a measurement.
{"property": "XPS core-level shifts at a defect", "host": "rutile TiO₂", "formula": "TiO2", "space_group": "P4_2/mnm", "defect": "F on a site of O next to a vacancy of O", "symbol": "F_O–v_O(+3)", "charge": 3, "series": ["Core-level shifts of F in rutile TiO₂", "Core-level shifts of the host's atoms around a guest on a site of O next to a vacancy of O in rutile TiO₂"], "method": "Every value is calculated by DFT, and not measured, in the plane-wave PAW program VASP 6.6.1. The cell has 144 sites, on a lattice from r²SCAN in our DFT code, with one mean-value k-point, a cutoff of 410 eV and the PAW files F, O and Ti_sv. The start is the lowest state of this charge in an earlier search of many sites, shapes and spins, in r²SCAN and HSE06. Its relaxation is in the meta-GGA r²SCAN, as a closed shell. That state's bonds, charges and core levels are used to choose at most three atoms, within 5.5 Å of the defect. On that structure, r²SCAN, the screened hybrid HSE06 and the GGA PBEsol give each one's binding energy as the difference of two total energies (ΔSCF), without and with a whole core hole. Its electron leaves the cell, the valence electrons relax, and the atoms and the other core electrons are held. The hole has no spin, and there is no spin–orbit coupling. Such an energy holds a constant of the PAW file, so only its shift is given, from a reference in the same supercell. Our own code aligns each cell with the perfect one by its far atoms' core levels, and takes out the potential of a charged defect's images, as Kumagai and Oba's point charges (Phys. Rev. B 89, 195205) in the crystal's calculated static permittivity. Bader charges are from critic2, with the smooth valence density summed in the whole density's basins, so they can differ from all-electron ones. The warm-ups start from neutral atoms' density, which in a charged cell draws a harmless warning from VASP's mixer (BRMIX).", "definitions": "A positive shift is to a higher binding energy. It's that between two peaks of one sample, with one Fermi level, in the limit of few defects. A defect that moves the Fermi level also moves all the peaks together, which isn't counted. A charged defect's own potential is counted, with no screening by free carriers or by a nearby defect of the other sign. The initial-state part is from the Kohn–Sham core level in the ground state, and the screening part is the rest, which is negative where the electrons screen the hole better than at the reference. The final state is the one that an SCF with a closed shell reached, and there are no satellites, widths or intensities. Few atoms lie beside a dilute defect, so a shift doesn't show that its peak could be seen. A small v is a vacancy.", "lab_check": "This method missed its lab check, whose mark was a mean miss of 25%. On 36 shifts of a host's atom with one or two known bonds changed, r²SCAN's mean miss was 0.63 eV, or 56% of the measured shifts' mean size (59% in HSE06 and 52% in PBEsol). Of the 34 that were measured at 0.3 eV or more, it gave 33 the right sign and 1 almost no shift, but it gave the smaller shift of Si–H in silicon the wrong sign. All are lines of O, C, Si, Ge or As, so no metal's line was checked, and none was measured at a lone defect in a bulk crystal. They are of the same bond at a surface, at an interface or in a film, where its strain, screening and charge differ. Our shift was too large in 13 of the 14 where our defect was charged (mostly O–H), and too small in 15 of the 22 where it was neutral. On 6 shifts between two forms of a guest, mostly in heavily doped or implanted samples, r²SCAN's mean miss was 2.55 eV (89%), with every sign right. Most of that miss is from two shifts in SiO₂ between forms of opposite charge, which it made about 2.5 times too large.", "known_error": "In our tests in r²SCAN, a cell about twice as large moved 35 shifts at 16 charged defects by a mean 0.02 eV (1.5% of their mean size) and at most 0.08, and 12 shifts at 6 neutral ones by a mean 0.04 eV (6%) and at most 0.15, at a deep defect in silicon. A cutoff of 600 eV with harder PAW files for the light elements moved 20 shifts by a mean 0.01 eV (0.7%). Like atoms' core levels in the perfect cells differ by up to 0.04 eV, and mostly by under 0.01, so a shift of under 0.1 eV means little. Searching 61 defects again, with three times the random moves, found a lower state at 7 of their 183 stable charges (4%).", "lines": [{"line": "F 1s", "atom": "F1", "which": "the defect's own F", "neighbours_in_r²SCAN": "3 Ti at 2.07 to 2.17 Å and 3 O at 2.59 to 2.65 Å", "Bader_charge_in_r²SCAN_e": -0.78, "against": "the line of F_O(+1) in the same crystal", "shift_eV": {"r²SCAN": 0.11, "HSE06": 0.13, "PBEsol": 0.1}, "agreement_between_methods": "The three methods don't settle the sign, as at least one is within 0.1 eV of zero. They span 0.03 eV, or 26% of their mean size.", "parts_in_r²SCAN_eV": {"initial_state": 0.12, "screening": -0.01}, "alignment_and_images_included_in_r²SCAN_eV": -0.05, "reference_sites_in_r²SCAN": [{"neighbours": "3 Ti at 2.11 to 2.12 Å and 1 O at 2.54 Å", "Bader_charge_e": -0.78}]}, {"line": "Ti 2p", "atom": "Ti2", "which": "the Ti whose bonds the defect changes most, or one of several such, which is on or near a site of its own, 2.1 Å from the nearest part of the defect", "neighbours_in_r²SCAN": "4 O at 1.76 to 1.91 Å and 1 F at 2.07 Å", "Bader_charge_in_r²SCAN_e": 2.27, "against": "the line of Ti in the perfect crystal", "shift_eV": {"r²SCAN": -0.17, "HSE06": -0.22, "PBEsol": -0.17}, "agreement_between_methods": "The three methods agree on the sign. They span 0.05 eV, or 27% of their mean size.", "parts_in_r²SCAN_eV": {"initial_state": -0.33, "screening": 0.16}, "alignment_and_images_included_in_r²SCAN_eV": -0.07, "reference_sites_in_r²SCAN": [{"neighbours": "6 O at 1.95 to 1.98 Å", "Bader_charge_e": 2.34}]}, {"line": "O 1s", "atom": "O17", "which": "of the O at and around the defect, the one with the largest initial-state shift, which is on or near a site of its own, 2.8 Å from the nearest part of the defect", "neighbours_in_r²SCAN": "3 Ti at 1.76 to 2.03 Å", "Bader_charge_in_r²SCAN_e": -1.1, "against": "the line of O in the perfect crystal", "shift_eV": {"r²SCAN": 0.65, "HSE06": 0.69, "PBEsol": 0.6}, "agreement_between_methods": "The three methods agree on the sign. They span 0.09 eV, or 14% of their mean size.", "parts_in_r²SCAN_eV": {"initial_state": 0.5, "screening": 0.15}, "alignment_and_images_included_in_r²SCAN_eV": -0.07, "reference_sites_in_r²SCAN": [{"neighbours": "3 Ti at 1.95 to 1.98 Å", "Bader_charge_e": -1.17}]}], "structure_in_r²SCAN": {"shape": "One F lies on a 3-fold site of O, with 3 Ti at 2.07 to 2.17 Å and 3 O at 2.59 to 2.65 Å. A 3-fold site of O is empty, 2.69 Å from the F.", "largest_force_eV_per_Å": 0.03, "triplet_above_the_closed_shell_at_this_structure_and_k_point_eV": 2.42, "nearest_and_most_shifted_atoms": {"columns": "atom, x, y and z (Å from the defect's middle), Bader charge (e), and initial-state shift (eV; F 1s, O 1s and Ti 2p) from its own site in the perfect crystal, or for one of the defect's own atoms from its reference", "rows": ["F1 1.104 0.241 -0.732 -0.78 +0.12", "Ti2 -0.139 -1.397 -0.947 +2.27 -0.33", "Ti3 2.174 1.234 0.833 +2.34 -0.09", "Ti4 2.176 1.259 -2.320 +2.34 -0.08", "Ti5 -0.039 -1.279 2.400 +2.28 -0.30", "Ti6 -2.699 1.350 0.735 +2.27 -0.45", "O7 0.603 -1.908 0.711 -1.19 +0.06", "O8 2.969 2.034 -0.745 -1.17 -0.08", "O9 -1.047 -0.268 -2.197 -1.16 +0.11", "O10 -1.563 1.982 -0.688 -1.18 -0.02", "O11 -3.329 0.212 -0.692 -1.18 -0.01", "O12 -1.565 1.987 2.158 -1.18 -0.01", "O13 -3.333 0.218 2.160 -1.18 -0.02", "O14 -1.590 -2.476 2.185 -1.18 +0.00", "O15 1.141 0.271 2.182 -1.18 +0.01", "O16 -1.614 -2.500 -0.739 -1.17 +0.20", "O17 0.725 -2.087 -2.321 -1.10 +0.50", "O18 3.009 2.074 -3.713 -1.13 +0.20", "O19 0.735 -2.072 3.780 -1.11 +0.46", "O20 -3.960 2.610 0.731 -1.14 +0.44"]}, "references": {"F_O(+1)": "One F lies on a 3-fold site of O, with 3 Ti at 2.11 to 2.12 Å and 1 O at 2.54 Å."}, "primitive_cell_Å": ["0.0000 0.0000 2.9532", "4.5962 0.0000 0.0000", "0.0000 4.5962 0.0000"], "supercell_matrix": [[3, 0, 2], [-3, 2, 0], [-3, 0, 2]], "nearest_image_Å": 12.8}, "run_times": ["r²SCAN relaxation in VASP, with core levels and a triplet's single point, 2 runs (143 to 144 atoms): 824 to 1,903 s each on 16 vCPUs (AMD EPYC).", "r²SCAN relaxation of the perfect cell in VASP, with core levels and Bader charges (144 atoms): 364 s on 16 vCPUs (AMD EPYC).", "r²SCAN single point in VASP, and its Bader charges in critic2, 3 runs (143 to 144 atoms): 256 to 302 s each on 16 vCPUs (AMD EPYC).", "r²SCAN single points without a core hole and with each, in VASP, from a semilocal warm-up, 4 runs (143 to 144 atoms): 408 to 2,021 s each on 16 vCPUs (AMD EPYC, Intel Xeon).", "HSE06 single point without a core hole, in VASP, from a semilocal warm-up, 3 runs (143 to 144 atoms): 1,307 to 2,139 s each on 16 vCPUs (AMD EPYC, Intel Xeon).", "HSE06 single point with a core hole, in VASP, from a semilocal warm-up, 6 runs (143 to 144 atoms): 1,763 to 14,101 s each on 16 vCPUs (AMD EPYC, Intel Xeon).", "PBEsol single points without a core hole and with each, in VASP, from a semilocal warm-up, 4 runs (143 to 144 atoms): 265 to 1,004 s each on 16 vCPUs (AMD EPYC, Intel Xeon).", "PBEsol single point without a core hole, in VASP, from a semilocal warm-up (144 atoms): 177 s on 16 vCPUs (AMD EPYC)."]}